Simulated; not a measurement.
{"material": "amorphous Sn₄₄Al₃₅In₂₁ oxide", "nominal_atomic_percent": {"Al": 12.87, "In": 7.72, "O": 63.24, "Sn": 16.18}, "how_its_cells_were_made": "The learned potential PET-MAD-S 1.6 cooled 6 melts of about 99 atoms (starting temperature 3500 to 4100 K) at 76 to 91 K/ps, with its pressure corrected to DFT's, to 45% of their starting temperature, and then to 300 K in a few ps. VASP, in r²SCAN+rVV10 without spin, then relaxed each glass's atoms and volume at 0 K. Springs kept the hot anions from pairing. So fast a quench leaves more disorder than a real glass has, and the composition may really crystallise or unmix.", "cell": "Number 3 of 6. One cell's values scatter about the glass's.", "atoms_in_the_cell": {"Al": 13, "In": 7, "O": 62, "Sn": 16}, "structure": {"method": "A learned potential's quench, last relaxed in r²SCAN+rVV10 by our DFT code.", "cubic_cell_side_angstrom": 10.754, "positions_angstrom": {"Al": [[3.19, 0.11, 9.3], [1.85, 8.61, 0.3], [8.04, 1.4, 10.7], [0.21, 5.92, 1.43], [2.24, 2.99, 10.48], [5.5, 5.47, 0.79], [3.67, 8.12, 8.04], [10.48, 4.48, 9.36], [4.5, 8.37, 0.15], [3.23, 6.02, 9.64], [9.55, 10.25, 8.9], [8.56, 1.25, 6.38], [6.15, 0.36, 4.81]], "In": [[8.32, 6.91, 6.98], [3.11, 10.15, 6.04], [0.24, 0.39, 4.13], [7.73, 7.99, 10.5], [6.8, 10.14, 2.11], [8.18, 4.47, 0.42], [8.62, 2.3, 3.17]], "O": [[9.94, 8.41, 6.93], [3.1, 7.82, 1.34], [1.76, 5.29, 1.95], [5.04, 5.86, 5.23], [6.29, 9.49, 4.09], [6.03, 8.68, 0.91], [9.55, 0.64, 10.29], [6.99, 0.36, 6.42], [6.84, 1.15, 3.4], [0.24, 3.37, 6.7], [0.43, 7.49, 0.69], [6.8, 5.44, 7.4], [4.94, 0.47, 8.66], [4.42, 0.71, 5.07], [3.69, 3.32, 3.53], [9.3, 1.2, 4.84], [3.51, 1.79, 10.22], [8.55, 2.61, 1.08], [7.87, 9.69, 9.04], [10.08, 6.03, 5.59], [9.83, 0.71, 7.58], [3.27, 9.7, 10.63], [8.79, 4.18, 9.13], [3.97, 7.98, 4.08], [2.97, 4.06, 6.67], [1.29, 9.86, 5.29], [5.1, 8.51, 9.1], [9.59, 6.5, 2.44], [10.16, 0.96, 2.35], [4.55, 8.76, 6.54], [7.39, 4.18, 3.4], [0.99, 9.84, 1.39], [0.57, 5.59, 8.31], [0.76, 3.07, 9.43], [4.62, 6.55, 10.55], [7.16, 6.17, 0.69], [2.22, 7.5, 9.49], [5.31, 3.3, 5.62], [1.57, 7.2, 6.61], [8.16, 2.93, 6.36], [6.49, 0.8, 0.51], [1.89, 5.17, 4.46], [9.04, 7.02, 9.04], [1.62, 2.03, 4.33], [1.5, 2.5, 1.28], [5.36, 3.47, 8.36], [4.79, 5.61, 2.43], [6.91, 8.34, 6.7], [1.42, 0.73, 9.53], [2.51, 1.35, 6.92], [3.82, 6.31, 7.97], [8.61, 9.19, 1.29], [5.94, 3.81, 0.32], [7.34, 1.96, 9.18], [10.28, 4.86, 0.29], [2.72, 9.63, 8.03], [10.15, 3.92, 3.35], [1.09, 7.64, 3.43], [9.82, 9.18, 4.02], [2.9, 4.5, 10.22], [7.61, 6.74, 4.8], [0.1, 9.23, 9.47]], "Sn": [[3.39, 2.45, 5.39], [8.92, 5.46, 4.0], [1.19, 5.11, 6.35], [6.18, 9.79, 7.91], [0.44, 0.85, 0.66], [0.31, 8.08, 5.25], [0.8, 1.84, 7.82], [7.35, 3.59, 7.94], [5.42, 4.36, 3.88], [5.75, 7.81, 5.05], [5.43, 2.11, 9.97], [2.91, 6.74, 3.01], [4.82, 4.89, 6.99], [0.3, 7.58, 8.46], [10.26, 8.55, 2.2], [1.52, 3.63, 3.12]]}}, "density": {"method": "The volume that VASP's r²SCAN+rVV10 gave after the learned potential's quench.", "known_error": "It was 4% from the measured density (root mean square) in 45 oxide glasses and dense films.", "g_per_cm3": 5.4}, "thermal_conductivity": {"method": "Calculated by the harmonic theory of Allen and Feldman, in r²SCAN+rVV10 without spin, by our plane-wave PAW DFT code. That relaxed the cell's atoms again at its volume, to 0.003 eV/Å, and found its force constants by perturbation theory, at 500 eV and Γ. They were interpolated to 4×4×4 wavevectors, with the long-ranged forces of the Born charges. A mode's diffusivity sums its couplings to the others by the heat flux, and we gave that sum's delta function a Gaussian's standard deviation of 1.2 meV, which is four spacings of the lower half of the modes. The modes have Bose–Einstein statistics, and the structure is frozen at every temperature. Anharmonicity, the long free paths of sound waves, any electrons' heat and a film's interfaces are left out.", "known_error": "It usually reads low, and it failed its check on films. For about 55 bulk oxide glasses at room temperature, it gave a median 0.8 of the measured value, and 0.65 to 1.1 for eight in ten. About a quarter of those were measured as diffusivities, which we multiplied by our own heat capacities. For 19 oxide and nitride films the median was 0.8 too, but that range was 0.5 to 1.6, and it predicted the changes between one laboratory's films no better than assuming none. In–Zn and In–Ga–Zn oxides read 0.45 to 0.75, and no oxide of Hf or Zr could be checked. Other temperatures are nearly unchecked, and the cold values can be much lower still, as Si₃N₄'s was at 100 K.", "at_300_k_w_per_m_k": 0.783, "along_x_y_and_z_at_300_k_w_per_m_k": [0.754, 0.858, 0.738], "by_temperature_w_per_m_k": {"100 K": 0.402, "150 K": 0.549, "200 K": 0.654, "250 K": 0.729, "300 K": 0.783, "400 K": 0.852, "500 K": 0.89, "600 K": 0.913}}, "dielectric_response": {"method": "Perturbation theory in r²SCAN+rVV10 by our DFT code, on a shifted 2×2×2 mesh, with the ions' part from the harmonic modes at Γ. One soft mode can dominate that part in a cell.", "known_error": "These weren't themselves checked against measurements. In 356 oxide cells both constants were a median 2% above those of a method in VASP, whose static constant erred by about 25% against measured oxides. That one was 1.6 to 1.8 times too high for five of nine films with much La or Zr, and only 0.4 to 0.6 of the four highest measured constants, those of Nb₂O₅, SrTa₂O₆, LaLuO₃ and a bismuth borate.", "electronic_dielectric_constant": 3.7, "static_dielectric_constant": 11.0, "mean_born_charges_e": {"Al": 2.88, "In": 3.22, "O": -1.98, "Sn": 3.94}}, "run_times": ["r²SCAN+rVV10 relaxation, perturbation theory with a field and Allen–Feldman sums in our DFT code (98 atoms): 558 s on 16 vCPUs (AMD EPYC)."]}